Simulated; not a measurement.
{"formula": "U3Co3Sb4", "space_group": "I-43d", "property": "Bader charges", "method": {"name": "r²SCAN, with Bader's analysis of the density", "program": "our DFT code", "known_error": "In our tests on over 100 crystals, our DFT code's and VASP's mean charges of an element differed by 0.01 e in the median, and by about 0.3 e at most, in perchlorates, where our DFT code's match a calculation with all the electrons."}, "notes": ["A Bader charge is not an oxidation state: in a salt it's usually smaller, and in an alloy it also counts how the atoms share the space.", "Our own script averages the atoms' charges, and gives any maximum of the density on a bond between two like atoms of a non-metal or metalloid to those atoms.", "Electrons between the atoms, as in an electride, count as an atom's unless the density has a maximum there.", "The values leave out spin–orbit coupling.", "The remaining notes are on the crystal's structure and ground state.", "A partly filled 5f shell has several states in r²SCAN, and a calculation can end in one that is up to 0.1 eV per atom above the lowest, with another gap and another ranking of the magnetic orders. In our tests, r²SCAN's volumes for metals with moments on uranium ran from 4% too small to 7% too large.", "DFT can miss strong correlation in the 5f bands of uranium, so the real states at the Fermi level may be quite different.", "r²SCAN can give a metal moments that are too large, or that the real one lacks, and can choose the wrong order."], "caution": "The crystal's structure or ground state is in some doubt; see the notes after the results.", "values": {"mean_charges_e": {"U": 1.41, "Co": -0.54, "Sb": -0.65}, "mean_basin_volumes_Å3": {"U": 21.0, "Co": 14.5, "Sb": 25.0}}, "structure": {"cell": {"a": 9.381}, "sites": [["U", "12a", 0.375, 0, 0.25], ["Co", "12b", 0.875, 0, 0.25], ["Sb", "16c", 0.0807, 0.0807, 0.0807]], "relaxed_in": "r²SCAN", "starting_structure": "a calculated one from the Materials Project"}, "ground_state": {"method": "r²SCAN", "program": "our DFT code", "energy_above_hull_meV_per_atom": 0, "magnetic_order": "ferrimagnetic"}, "notes_on_the_results": {"notes": ["The remaining notes are on the crystal's structure and ground state.", "The ground state's moments on uranium are the spins alone, without the orbital moments that spin–orbit coupling brings. The real moments on uranium, and their order, may be quite different, and in many such metals they vanish.", "Spin–orbit coupling takes the ground state's density of states at the Fermi level from 0.37 to 0.53 per eV per atom. So large a change may come from a sharp peak, and is then unreliable."]}, "run_times": {"this_property": ["Our DFT code, r²SCAN single point with Bader charges (20 atoms, 6×6×6 k-mesh, spin-polarised): 1.9 min on 16 vCPUs (AMD EPYC)."]}}